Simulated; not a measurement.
{"formula": "SrPt", "space_group": "P6_3/mmc", "property": "electric field gradients and quadrupole couplings", "method": {"name": "r²SCAN", "program": "our DFT code", "known_error": "These runs use's own PAW data, which differ from the ground state's."}, "notes": ["The gradients are for atoms at rest. Vzz is the tensor's principal value of largest size. A coupling is the size of eQVzz/h, for the isotope's tabulated quadrupole moment Q (Stone, IAEA, INDC(NDS)-0833, 2021).", "Spin–orbit coupling is left out, which can move the gradients at and beside Pt. In our tests it moved some heavy elements' by next to nothing, and Bi's in Bi₂Se₃ by over half.", "We haven't compared a gradient at Pt with measurement, so the known error doesn't cover it."], "caution": "Some of these results are doubtful; see the notes after them.", "structure": {"cell": {"a": 4.847, "c": 5.414}, "sites": [["Sr", "2c", "1/3", "2/3", 0.25], ["Pt", "2a", 0, 0, 0]], "relaxed_in": "r²SCAN", "starting_structure": "a calculated one from the Open Quantum Materials Database"}, "values": {"sites": {"Sr": {"Vzz_1e21_V_per_m2": 6.47, "asymmetry": 0.0, "isotope": "87Sr", "quadrupole_coupling_size_MHz": 47.7, "highest_NQR_line_MHz": 7.95}, "Pt": {"Vzz_1e21_V_per_m2": -37.7, "asymmetry": 0.0, "Vzz_axis": "along c (towards a neighbouring Pt)"}}}, "ground_state": {"method": "r²SCAN", "program": "our DFT code", "energy_above_hull_meV_per_atom": 0, "magnetic_order": "none"}, "notes_on_the_results": {"notes": ["By Löwdin's projections in our DFT code, Pt's d orbitals hold 9.17 electrons, and dxy + dx²−y² − (dxz + dyz)/2 − dz² is +0.13, with z along the axis of Vzz. These counts move charge from anions to cations, so they compare only between sites with like neighbours, and to about 0.03 electron. A positive imbalance makes Vzz more positive, but uneven p orbitals, which aren't counted, often outweigh it.", "The gradient at Pt is what is left of large parts that cancel.", "At Sr, a coarser mesh of k-points may change the gradient by up to a quarter, or by 0.04 × 10²¹ V/m² where it is small.", "The remaining notes are on the crystal's structure and ground state.", "Only estimates put some other structures of this formula higher, so one may still be lower. They rest partly on a stored DFT result in VASP's r²SCAN+D3, shifted by a fit to the scale of our DFT code's r²SCAN, and partly on a structure that a learned potential relaxed, and DFT didn't."]}, "run_times": {"this_property": ["Our DFT code, r²SCAN single point with electric field gradients (4 atoms, 11,109 k-points): 87 s on 4 vCPUs (Intel Xeon).", "Our DFT code, r²SCAN single point with electric field gradients on a coarser k-mesh as a check (4 atoms, 4,335 k-points): 57 s on 4 vCPUs (Intel Xeon).", "Our DFT code, r²SCAN single point (4 atoms, 2,548 k-points): 16 s on 4 vCPUs (AMD EPYC).", "Together these used 11 vCPU-minutes."]}}